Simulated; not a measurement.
{"formula": "C12H16Cl4N2Pd", "space_group": "C2/m", "property": "refractive index and optical absorption", "method": {"name": "r²SCAN+rVV10 by independent particles, moved to HSE06's gap, without excitons, local fields, phonons or spin–orbit coupling", "program": "dft", "known_error": "In our tests on three crystals of molecules or rare-gas atoms the refractive index was 6 to 9% too high, partly because their relaxed cells are denser than the measured ones."}, "notes": ["If this gap lies between the filled and the empty d levels of Pd, excitations within that shell can absorb light far below it.", "The onsets rest on HSE06's gap, which is too narrow in such crystals, and leave out excitons, which lower a real edge and so take back much of that error, or reverse it. In our two tests, that gap lay 0.3 and 0.4 eV above the measured edge of absorption.", "Coordinates of k are in the reciprocal axes of the conventional cell.", "The remaining notes are on the crystal's structure and ground state.", "In a crystal of molecules, the gap in r²SCAN+rVV10 was typically 35 to 45% narrower than by G₀W₀ in our tests."], "caution": "Some of these results are doubtful; see the notes after them.", "structure": {"cell": {"a": 10.299, "b": 11.233, "c": 7.251, "beta": 110.69}, "sites": [["N", "4i", 0.2056, 0, 0.6504], ["H", "4i", 0.1494, 0, 0.5014], ["H", "4i", 0.3455, 0, 0.3321], ["H", "8j", 0.0119, 0.4202, 0.6867], ["H", "8j", 0.1506, 0.3084, 0.9849], ["H", "8j", 0.2095, 0.1834, 0.6532], ["Pd", "2a", 0, 0, 0], ["C", "4i", 0.353, 0, 0.0464], ["C", "4i", 0.425, 0, 0.2637], ["C", "8j", 0.1831, 0.3932, 0.0578], ["C", "8j", 0.2418, 0.1046, 0.7433], ["Cl", "8j", 0.0745, 0.145, 0.2427]], "relaxed_in": "r²SCAN+rVV10", "starting_structure": "a measured one from the Crystallography Open Database"}, "values": {"refractive_index_at_long_wavelengths": 1.76, "electronic_permittivity": 3.1, "refractive_index_at_589_nm": 1.8, "refractive_index_at_589_nm_by_polarisation": {"at 9° from a": 1.58, "along b": 1.89, "nearly perpendicular to the ab plane": 1.91}, "birefringence_at_long_wavelengths": 0.301, "birefringence_at_589_nm": 0.333, "abbe_number": 26, "onset_of_direct_absorption_at_1_per_μm_eV": 4.18, "onset_above_band_gap_eV": 0.68, "onset_of_direct_absorption_at_10_per_μm_eV": 4.8, "direct_absorption_at_589_nm_per_μm": 0, "efficiency_of_an_ideal_solar_cell_0.5_μm_thick_by_direct_absorption_percent": 0.2}, "ground_state": {"method": "r²SCAN+rVV10", "program": "dft", "energy_above_hull_meV_per_atom": 138, "magnetic_order": "none"}, "notes_on_the_results": {"notes": ["Every transition is moved up by 1.40 eV, which makes the least direct gap 3.55 eV, as in HSE06. The band gap in HSE06 is 3.50 eV, and without phonons nothing is absorbed between the two.", "The transition across r²SCAN+rVV10's least direct gap, at the zone-boundary point k = (0.5, 0.5, −0.5), is forbidden or nearly so: its Kane energy 2|p|²/m is under 0.01 eV. The first transition at that point whose mean Kane energy is 1 eV or more lies 2.55 eV higher.", "Direct absorption that is under 1 per μm, but can still matter in a thick piece, begins at the least direct gap of 3.55 eV.", "Some polarisation reaches 1 per μm at 3.61 eV, and each has done so by 4.23 eV. But they don't all reach it at once until 4.52 eV.", "Up to 11 eV, the mean ε₂, smoothed by 0.1 eV, has peaks of 1.8 at 5.0 eV, 7.8 at 6.3 eV and 2.8 at 7.4 eV.", "Spin–orbit coupling, which is left out, narrows the band gap by 0.07 eV, and may move the onsets by as much."]}, "run_times": {"this_property": ["HSE06 single point with band energies (35 atoms, 24 k-points, bands at 4 k-points): 25 s on 16 vCPUs (AMD EPYC).", "r²SCAN+rVV10 single point with independent-particle optics (35 atoms, 45 k-points, 156 bands, k·p interpolation between the k-points): 28 s on 16 vCPUs (AMD EPYC).", "r²SCAN+rVV10 single point with independent-particle optics (35 atoms, 45 k-points, 1 k-point for the optics, 52 empty bands): 13 s on 16 vCPUs (AMD EPYC).", "Together these used 18 vCPU-minutes."]}}